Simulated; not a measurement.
{"fragment": "SiBr2N(CH3)2", "formula": "SiC2H6NBr2", "face": "tetragonal MoSi₂(112)", "about": "Part of a network of reactions for the thermal atomic layer deposition of MoSi2 on itself. The slab was cut from the crystal at rev-vdW-DF2's lattice (a = 3.215, c = 7.867 Å), and is 8.3 Å thick, with its lowest 57% of atoms held and Si outermost. In rev-vdW-DF2 it had the lowest surface energy of 19 endings of 9 low-index faces that aren't polar, each in its smallest cell, at chemical potentials midway between those of the film's equilibria with its two neighbouring solids. In rev-vdW-DF2's tests of this slab with Cl, CO and an adatom, a finer k-mesh than the energies' moved an energy of adsorption by up to 0.02 eV (1.8%), a wider cell (where the site was the same) by 0.03 eV (2.3%), and more held layers by 0.09 eV (7.4%), where the percentages are of those energies' mean size. Its outer atoms shift off their symmetric places, in patterns that lie within 0.02 eV a cell of one another. The film is taken to be this form of the crystal, though it may grow in another, or be amorphous.", "method": "Plane-wave PAW DFT. rev-vdW-DF2 made the structures and vibrations, from starts that learned potentials proposed, and r²SCAN+rVV10, optB88-vdW and RPBE are single points on those structures. optB88-vdW is close kin to rev-vdW-DF2, so their agreement shows little, and RPBE has no dispersion, so it binds large fragments too weakly. A star marks what is adsorbed. Each fragment is alone in its cell on a clean face, where a film that grows is crowded and rough. Energies are electronic, with no zero-point energy unless they say so. The slab is Mo24Si60, with its lowest 48 atoms held, in a cell of 1.24 nm² by 25 Å, with a dipole correction. Its k-mesh is 2×2 shifted for structures and 3×3 for energies, which are extrapolated from a Gaussian smearing of 0.2 eV. Each energy had a search for lower electronic states. rev-vdW-DF2's also tested for a magnet, and the other methods have spin only where it found one. Free molecules and solids were relaxed in rev-vdW-DF2 too, in cells and meshes of their own, and each method has one cutoff for them and the slab. Atoms count as bonded within 1.22 times the sum of their covalent radii plus 0.1 Å, and hollows of different stacking aren't told apart. Wavenumbers are with the slab held still, so by the reduced mass the stretch of a bond to one of its atoms is too low, by up to about half where that atom is much the lighter.", "search": "The learned potential PET-MAD relaxed 112 starts, which were made by docking it at random sites. It then tried 96 changes to the lowest. Another learned potential relaxed 144 more starts. DFT relaxed 5 of the proposed structures.", "known_errors": ["Against 9 binding energies of H, O and small molecules on Ru, Rh and Ir, derived from measurements, the mean absolute error was 0.33 eV (29% of the mean size) in rev-vdW-DF2, 0.49 (43%) in r²SCAN+rVV10, 0.33 (29%) in optB88-vdW and 0.29 (25%) in RPBE. In rev-vdW-DF2, all of them were too strong. RPBE's error is mostly that of NH₃ and two alkanes, which it binds too weakly or not at all. In rev-vdW-DF2, 7 differences between them of over 0.2 eV (0.61 on average) were 25% off, and 100% had the right sign. So rev-vdW-DF2 missed our pass mark (0.2 eV and 25%, with differences under 50% off and 85% right in sign). Trends between faces are barely tested. No measured case had a halogen, a precursor or a large ligand, or was on Mo or a compound.", "A random 75 early fragments were searched again, about three times as hard and from another seed. In rev-vdW-DF2 that found a state over 0.1 eV lower (3% of a mean formation energy) in 6 of them, by at most 0.8 eV. The larger ones among them had had about 50 to 65 starts on PET-MAD, where later ones have 112."], "first_starts_that_became_something_else_on_PET-MAD": {"SiBrN(CH3)2* + Br*": 30, "SiN(CH3)2* + 2 Br*": 2}, "formation_energy_eV": {"reaction": "2 CH4(g) + NH3(g) + SiH4(g) + 2 HBr(g) → SiBr2N(CH3)2* + 5.5 H2(g)", "rev-vdW-DF2": -1.98, "r²SCAN+rVV10": -1.91, "optB88-vdW": -2.04, "RPBE": 0.21, "range": "2.25 eV, 147% of their mean size (0.13 eV without RPBE)", "signs": "differ, but only by RPBE's"}, "in_rev-vdW-DF2": {"bonded": "N to 1 Si; Si to 1 Mo and 1 Si", "bonds_to_the_slab_Å": {"N5–Si(s)": [1.95], "Si10–Mo(s)": [2.49], "Si10–Si(s)": [2.64]}, "own_bonds_Å": {"C1–N5": 1.49, "N5–C6": 1.49, "N5–Si10": 1.93, "Si10–Br11": 2.29, "Si10–Br12": 2.34}, "bader_charge_e": -0.5, "bader_charges_e": {"C1": 0.27, "N5": -1.5, "C6": 0.29, "Si10": 1.5, "Br11": -0.65, "Br12": -0.61}, "work_function_eV": {"clean": 4.58, "with_it": 4.13}, "d_band_centre_of_the_bonded_atoms_when_clean_eV": -0.28, "largest_move_of_a_slab_atom_Å": 0.33, "poses_and_their_eV_above_it_on_the_structures_mesh": [["N to 1 Si; Si to 1 Mo and 2 Si", 0.0], ["N to 1 Si; Si to 1 Mo and 1 Si", 0.0], ["N to 1 Si; Si to 1 Mo and 1 Si", 0.1]], "structure_Å": "C1 0.00 0.00 2.42; H2 0.90 0.08 1.79; H3 0.25 0.28 3.45; H4 -0.36 -1.04 2.40; N5 -1.08 0.90 1.92; C6 -2.28 0.73 2.76; H7 -2.05 1.01 3.80; H8 -3.10 1.37 2.39; H9 -2.60 -0.32 2.71; Si10 -0.41 2.64 1.43; Br11 -1.92 3.96 2.54; Br12 1.40 3.01 2.85; Si(s) -1.35 0.63 0.00; Mo(s) -0.03 2.55 -1.03"}, "run_times": ["a search for a fragment's poses with the learned potential PET-MAD (96 atoms): 608 s on 16 vCPUs (AMD EPYC).", "relaxations with a learned potential, and not DFT (96 atoms): 28 s on one shared H100.", "rev-vdW-DF2 relaxation of a slab, 6 runs (84 to 96 atoms): 23 to 235 s each on 16 vCPUs (AMD EPYC).", "rev-vdW-DF2 single point on a slab, with a search for lower electronic states, 4 runs (84 to 96 atoms): 16 to 361 s each on 16 vCPUs (AMD EPYC).", "r²SCAN+rVV10 single point on a slab, with a search for lower electronic states, 2 runs (84 to 96 atoms): 92 to 171 s each on 16 vCPUs (AMD EPYC).", "optB88-vdW single point on a slab, with a search for lower electronic states, 2 runs (84 to 96 atoms): 29 to 55 s each on 16 vCPUs (AMD EPYC).", "RPBE single point on a slab, with a search for lower electronic states, 2 runs (84 to 96 atoms): 41 to 44 s each on 16 vCPUs (AMD EPYC).", "rev-vdW-DF2 force constants of an adsorbate by finite differences in the DFT code, 2 runs (96 atoms): 584 to 1,239 s each on 16 vCPUs (AMD EPYC, Intel Xeon)."]}